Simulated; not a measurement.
{"material": "amorphous Zr₃₆Hf₃₅Ta₂₉ oxide", "family": "optical oxide films and glasses", "design": {"base": "Zr", "second": "Ta", "second_percent": 29, "third": "Hf", "third_percent": 35, "fourth": null, "fourth_percent": 0}, "nominal_atomic_percent": {"Hf": 11.13, "O": 68.2, "Ta": 9.22, "Zr": 11.45}, "method": "One cell of this glass, which learned potentials quenched from the melt and DFT then relaxed. One cell's values scatter about the glass's. Springs kept the hot anions from pairing. So fast a quench leaves more disorder than a real glass has, and the composition may really crystallise or unmix. VASP then calculated the cells in r²SCAN+rVV10 at one k-point, without spin. A cell counts as relaxed if no force is over 0.15 eV/Å. A learned potential proposes how the ions follow a strain or a field, and directions in which it slides are pinned. That can leave one cell's modulus a fifth too high. The moduli are Voigt's averages, an upper bound. Neighbours are counted within 1.32 times the cation's usual distance to its three nearest anions, and their means are over the cations. The mean bond length averages each kind of bond's median. The formation energy is from the elements' crystals and molecules, whose runs had their own cutoff and k-meshes, with no correction. The electrons' responses are plain r²SCAN's. The spectrum is of independent electrons on a finer mesh, with the empty bands raised by HSE06's shift. Tauc's line is fitted where α is 30,000 to 200,000 per cm, and no gap is given where it ends well below the cells' lowest transitions. The index is at 633 nm, from ε∞ in a finite field, with that spectrum's dispersion.", "check_against_measurements": {"summary": "Against measurements on dense films and bulk glasses of oxides and oxynitrides, this method's mean error, and its root-mean-square error in a change, were: density 1% low and 5% (45 cases); Young's modulus 18% low and 21% (29 cases); index 1% high and 3% (34 cases); dielectric constant κ 3% low and 37% (76 cases); Tauc gap 13% low and 23% (31 cases, and 1 with no value). Over amorphous materials of all sorts, they were 1% high and 2% for 50 bond lengths, and 1% high and 13% for 53 coordination numbers. No formation energy or thermal conductivity was compared.", "properties": {"density": {"bar": "met", "least_change_taken_as_resolved": "12%"}, "Young's modulus": {"bar": "missed, with an error in a change of 21% (23% among films), against a bar of 11% and 64% for predicting no change", "least_change_taken_as_resolved": "26%"}, "refractive index": {"bar": "missed, with an error in a change of 4.1% among films, against a bar of 3.5% and 19% for predicting no change", "least_change_taken_as_resolved": "7%"}, "dielectric constant κ": {"bar": "missed, with an error in a change of 37% (45% among films), against a bar of 15% and 90% for predicting no change", "least_change_taken_as_resolved": "57%"}, "Tauc gap": {"bar": "missed, with an error in a change of 23%, against a bar of 9% and 39% for predicting no change", "least_change_taken_as_resolved": "26%"}, "mean bond length": {"bar": "missed, with an error in a change of 2.7% among films, against a bar of 2% and 22% for predicting no change", "least_change_taken_as_resolved": "4%"}, "mean coordination number": {"bar": "missed, with an error in a change of 13% (15% among films), against a bar of 10% and 69% for predicting no change", "least_change_taken_as_resolved": "17%"}}}, "known_limit": "In the comparison with measurements, five of nine films with much La or Zr had a calculated κ of 1.6 to 1.8 times the measured one, though two of LaLuO₃ had a third too little. So a rise in κ that comes from adding either may not be real.", "atoms_in_the_cell": {"Hf": 11, "O": 66, "Ta": 8, "Zr": 12}, "density_g_per_cm3": 7.883, "youngs_modulus_gpa": 162.019, "mean_coordination": 6.581, "mean_bond_length_angstrom": 2.11, "formation_energy_ev_per_atom": -3.508, "static_dielectric_constant": 23.071, "refractive_index": 2.187, "tauc_gap_ev": 4.854, "bulk_modulus_gpa": 136.089, "shear_modulus_gpa": 62.24, "electronic_dielectric_constant": 4.611, "hse06_gap_between_levels_at_gamma_ev": 4.876, "failures": [], "structure_from_the_learned_potential": {"cubic_cell_side_angstrom": 10.56, "positions_angstrom": {"Hf": [[1.847, 8.912, 2.717], [0.923, 8.784, 10.004], [8.467, 1.312, 6.95], [7.735, 6.5, 3.843], [3.538, 3.65, 6.014], [7.836, 8.829, 9.032], [4.631, 8.045, 4.631], [7.602, 9.608, 4.95], [6.78, 5.346, 0.277], [10.184, 6.75, 8.076], [9.543, 3.505, 2.132]], "O": [[0.587, 9.755, 1.303], [7.491, 9.899, 7.18], [4.248, 3.574, 9.247], [2.858, 8.014, 5.829], [8.751, 4.996, 0.911], [4.805, 1.97, 6.87], [7.987, 3.288, 6.957], [1.197, 0.175, 9.585], [8.035, 10.131, 0.21], [3.684, 7.69, 2.714], [5.576, 9.664, 5.536], [6.786, 1.373, 8.31], [9.386, 1.466, 8.795], [7.492, 7.636, 0.149], [9.361, 5.186, 3.519], [5.869, 1.086, 0.306], [6.989, 1.159, 5.383], [3.25, 5.206, 2.062], [10.341, 5.813, 6.329], [5.428, 1.117, 3.005], [7.905, 7.743, 5.486], [0.894, 7.07, 3.281], [5.118, 6.582, 0.188], [3.677, 10.115, 7.257], [0.415, 4.956, 8.719], [5.568, 9.202, 1.193], [2.775, 5.933, 9.811], [1.672, 7.546, 1.016], [9.772, 8.979, 8.821], [2.428, 1.266, 5.231], [6.515, 8.421, 3.446], [7.893, 10.456, 2.986], [6.906, 3.319, 9.995], [6.482, 5.357, 8.661], [1.523, 2.772, 9.867], [9.294, 0.123, 5.42], [3.629, 1.047, 9.851], [5.39, 4.013, 1.31], [2.156, 3.003, 7.416], [2.927, 5.359, 7.35], [1.381, 7.817, 8.113], [10.023, 2.011, 0.81], [3.358, 5.336, 4.678], [5.064, 7.477, 6.905], [3.42, 9.793, 4.074], [5.714, 6.319, 4.61], [6.522, 3.531, 3.9], [3.278, 8.565, 9.847], [0.91, 3.725, 4.652], [3.939, 3.054, 4.096], [10.276, 2.305, 6.456], [7.759, 2.451, 1.769], [9.198, 2.464, 3.936], [0.945, 0.002, 6.936], [5.656, 9.659, 8.935], [3.07, 10.312, 1.519], [8.168, 7.097, 8.018], [10.278, 7.022, 10.194], [0.688, 4.668, 1.81], [0.937, 9.749, 4.385], [6.58, 5.868, 2.307], [5.291, 4.489, 6.511], [1.282, 1.46, 2.865], [8.794, 7.717, 2.44], [3.256, 2.356, 1.466], [7.803, 5.249, 5.476]], "Ta": [[4.441, 10.035, 10.461], [2.319, 9.9, 5.857], [7.065, 1.806, 3.503], [7.374, 8.94, 1.688], [5.5, 0.186, 7.191], [4.701, 2.587, 0.24], [3.48, 6.703, 0.968], [2.142, 4.342, 8.916]], "Zr": [[1.657, 5.235, 3.615], [10.217, 6.469, 1.523], [3.315, 7.252, 7.914], [0.812, 1.595, 8.195], [6.648, 6.237, 6.798], [6.179, 3.373, 7.981], [9.524, 4.211, 5.553], [8.04, 1.612, 10.448], [5.033, 4.764, 3.33], [1.45, 1.216, 0.802], [0.281, 1.266, 4.675], [3.427, 1.25, 3.322]]}}, "structure_relaxed_by_dft": {"cubic_cell_side_angstrom": 10.542, "positions_angstrom": {"Hf": [[1.826, 8.905, 2.717], [0.924, 8.78, 9.973], [8.454, 1.306, 6.946], [7.733, 6.478, 3.831], [3.532, 3.645, 6.021], [7.808, 8.803, 9.009], [4.621, 8.025, 4.624], [7.593, 9.586, 4.947], [6.761, 5.343, 0.272], [10.174, 6.76, 8.034], [9.526, 3.498, 2.122]], "O": [[0.588, 9.749, 1.294], [7.481, 9.877, 7.164], [4.228, 3.592, 9.238], [2.858, 7.987, 5.818], [8.73, 4.981, 0.904], [4.786, 1.968, 6.869], [7.97, 3.284, 6.955], [1.216, 0.182, 9.56], [8.015, 10.099, 0.206], [3.676, 7.679, 2.722], [5.565, 9.64, 5.525], [6.775, 1.361, 8.31], [9.365, 1.459, 8.795], [7.483, 7.598, 0.149], [9.364, 5.17, 3.502], [5.856, 1.061, 0.315], [6.967, 1.154, 5.397], [3.232, 5.207, 2.055], [10.348, 5.807, 6.288], [5.433, 1.116, 3.012], [7.889, 7.723, 5.478], [0.889, 7.062, 3.262], [5.093, 6.548, 0.146], [3.664, 10.083, 7.25], [0.394, 4.949, 8.676], [5.553, 9.151, 1.182], [2.74, 5.945, 9.802], [1.671, 7.552, 1.008], [9.745, 8.966, 8.805], [2.435, 1.254, 5.228], [6.505, 8.402, 3.443], [7.879, 10.437, 2.979], [6.838, 3.294, 10.0], [6.491, 5.338, 8.649], [1.516, 2.785, 9.858], [9.271, 0.136, 5.404], [3.625, 1.073, 9.841], [5.37, 4.015, 1.333], [2.154, 2.995, 7.408], [2.931, 5.357, 7.344], [1.38, 7.837, 8.069], [10.012, 2.004, 0.814], [3.346, 5.334, 4.671], [5.065, 7.465, 6.898], [3.404, 9.771, 4.073], [5.713, 6.307, 4.605], [6.52, 3.538, 3.898], [3.271, 8.556, 9.814], [0.911, 3.68, 4.617], [3.944, 3.053, 4.108], [10.253, 2.314, 6.46], [7.743, 2.442, 1.765], [9.17, 2.462, 3.932], [0.918, 0.03, 6.903], [5.643, 9.634, 8.912], [3.084, 10.276, 1.5], [8.157, 7.082, 7.994], [10.279, 7.003, 10.149], [0.685, 4.656, 1.789], [0.92, 9.714, 4.388], [6.566, 5.878, 2.298], [5.286, 4.487, 6.502], [1.296, 1.413, 2.867], [8.788, 7.703, 2.437], [3.259, 2.353, 1.476], [7.799, 5.228, 5.456]], "Ta": [[4.422, 10.024, 10.462], [2.302, 9.87, 5.856], [7.076, 1.814, 3.513], [7.361, 8.914, 1.692], [5.495, 0.18, 7.182], [4.711, 2.59, 0.232], [3.473, 6.712, 0.974], [2.133, 4.357, 8.902]], "Zr": [[1.646, 5.224, 3.608], [10.199, 6.453, 1.498], [3.319, 7.264, 7.907], [0.808, 1.611, 8.192], [6.643, 6.217, 6.774], [6.165, 3.365, 7.969], [9.512, 4.195, 5.545], [8.021, 1.592, 10.431], [5.019, 4.758, 3.326], [1.458, 1.231, 0.798], [0.299, 1.265, 4.681], [3.438, 1.258, 3.324]]}}, "run_times": ["melt and quench on the learned potential PET-MAD-S 1.6 (with VASP's single points, to correct its pressure), 6 runs (97 to 101 atoms): 4,845 to 8,698 s each on 4 vCPUs (AMD EPYC).", "r²SCAN+rVV10 relaxation in VASP, 6 runs (97 to 101 atoms): 471 to 1,657 s each on 16 vCPUs (AMD EPYC).", "r²SCAN response to a field in VASP, 4 runs (97 to 101 atoms): 1,795 to 3,103 s each on 16 vCPUs (AMD EPYC).", "r²SCAN+rVV10 force constants in VASP, 4 runs (97 to 101 atoms): 557 to 1,084 s each on 16 vCPUs (AMD EPYC, Intel Xeon).", "r²SCAN+rVV10 elastic constants in VASP, 6 runs (97 to 101 atoms): 1,079 to 1,861 s each on 16 vCPUs (AMD EPYC, Intel Xeon).", "HSE06 levels in VASP, 4 runs (97 to 101 atoms): 289 to 323 s each on 16 vCPUs (AMD EPYC).", "r²SCAN optical spectrum in VASP, 4 runs (97 to 101 atoms): 499 to 1,150 s each on 16 vCPUs (AMD EPYC, Intel Xeon)."]}